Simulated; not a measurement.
{"formula": "MnB2O4", "space_group": "C2/c", "property": "electronic permittivity and Born charges", "method": {"name": "HSE06 perturbation theory, with the ions held, on the structure from r²SCAN+U (U = 1.7 eV on Mn), in its magnetic order", "program": "dft", "known_error": "In our tests of HSE06 on 15 magnetic insulators, beside four in which it gave no value or didn't finish, the electronic permittivity was typically 6% from the measured one, and no crystal's mean error was much over 10%, except in two compounds of Eu, whose values were 20 and 51% too high."}, "notes": ["The indices and the reflectance, at normal incidence, hold well below the gap and above the vibrations, and the polarisability is by Clausius and Mossotti's relation. A single permittivity is a mean over directions, and the single index and the reflectance follow from the mean electronic permittivity. The principal indices are listed lowest first, and the birefringence is their spread.", "Tensors have x along a and y in the plane of a and b, and a Born tensor is that of the atom at its site's listed position, with a row for each direction of the field. An element's sites are numbered in the structure's order.", "The structure's stability wasn't tested in HSE06.", "The remaining notes are on the crystal's structure and ground state.", "In our tests on oxides of divalent Mn or Ni, the gap in r²SCAN with a U was mostly too narrow, by up to 1.8 eV.", "r²SCAN+U can choose the wrong magnetic order, or give one to a crystal that really has none."], "caution": "The crystal's structure or ground state is in some doubt; see the notes after the results.", "values": {"electronic_permittivity": 3.19, "refractive_index": 1.79, "principal_refractive_indices": [1.773, 1.783, 1.801], "birefringence": 0.027, "reflectance_below_the_gap": 0.08, "electronic_polarisability_Å3_per_formula_unit": 5.95, "electronic_permittivity_tensor": [[3.18, 0, 0.01], [0, 3.24, 0], [0.01, 0, 3.15]], "born_charges_e": [{"site": "Mn", "mean": 2.51, "tensor": [[2.72, 0, 0.01], [0, 2.51, 0], [0.07, 0, 2.3]]}, {"site": "B", "mean": 2.43, "tensor": [[2.18, -0.26, -0.04], [-0.3, 2.58, -0.18], [-0.07, -0.09, 2.55]]}, {"site": "O1", "mean": -1.82, "tensor": [[-1.34, -0.4, 0.12], [-0.42, -1.82, 0.34], [0.12, 0.29, -2.29]]}, {"site": "O2", "mean": -1.87, "tensor": [[-2.2, -0.24, -0.09], [-0.24, -2.01, 0.19], [-0.08, 0.09, -1.41]]}]}, "structure": {"cell": {"a": 9.625, "b": 5.806, "c": 4.451, "beta": 108.15}, "sites": [["Mn", "4e", 0, 0.1756, 0.25], ["B", "8f", 0.1921, 0.392, 0.886], ["O", "8f", 0.145, 0.422, 0.5471], ["O", "8f", 0.1466, 0.1574, 0.971]], "relaxed_in": "r²SCAN+U (U = 1.7 eV on Mn)", "starting_structure": "a calculated one from the Open Quantum Materials Database"}, "ground_state": {"method": "r²SCAN+U", "program": "dft", "energy_above_hull_meV_per_atom": 27, "magnetic_order": "antiferromagnetic"}, "notes_on_the_results": {"notes": ["The remaining notes are on the crystal's structure and ground state.", "Another structure of this formula, one from the Materials Project in space group P2_1/c, lies 7 meV per atom below the crystal."]}, "run_times": {"this_property": ["HSE06 single point (28 atoms, 12 k-points, spin-polarised): 48 s on 16 vCPUs (Intel Xeon).", "HSE06 DFPT permittivity and Born charges with their ground state (28 atoms, 12 k-points, further k-points of its own for the field's response, spin-polarised): 9.8 min on 16 vCPUs (Intel Xeon).", "Together these used 2.8 vCPU-hours."]}}